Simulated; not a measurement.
{"formula": "Eu(H2PO4)2·H2O", "space_group": "P-1", "property": "relaxed structure and formation energy", "method": {"name": "r²SCAN+rVV10", "program": "dft", "known_error": "On layered crystals in our tests, it missed measured formation enthalpies by 0.08 eV per atom and volumes by 1.9% on average. Its competing phases and elements may have used any of our builds. Put on one zero, their energies agreed within 0.13 meV per atom in nine of ten, but about one magnetic run in fifty ended in another state."}, "notes": ["A learned potential took the relaxation's first steps, and DFT finished it. No distortion of lower symmetry was looked for, except any that an order of spins or orbitals brings, so the crystal may be unstable against one.", "The hull is built from a list of measured and predicted phases of these elements, in the same method. Most of those were relaxed by a learned potential and then loosely by DFT, which in a few left the potential's cell as it was.", "The formation energy leaves out zero-point energy, which matters with so much hydrogen.", "A label such as H1 counts that element's sites, in the structure's order.", "Our list of phases has no other structure of this formula, so none was compared.", "r²SCAN can make the volume of a compound of divalent Eu 5% too small.", "r²SCAN+rVV10 can choose the wrong magnetic order, or give one to a crystal that really has none."], "caution": "Some of these results are doubtful; see the notes after them.", "values": {"formation_energy_eV_per_atom": -1.924, "energy_above_hull_meV_per_atom": 15, "cohesive_energy_eV_per_atom": 4.65, "band_gap_eV": 0.27, "gap_is_direct": true, "least_direct_gap_eV": 0.27, "density_g_per_cm3": 3.07, "volume_Å3_per_atom": 10.94, "magnetic_order": "ferromagnetic", "kind_of_order_is_decided_in_this_method": false, "net_moment_μB_per_formula_unit": 7.0, "dimensions_of_bonding": 2, "is_polar": false, "nearest_neighbours_Å": {"H–O": 0.98, "P–O": 1.5, "Eu–O": 2.46}, "neighbours": {"Eu": "8 O at 2.46 to 2.69 Å", "H1 and H3": "1 O at 0.98 Å, facing 1 O at 1.77 to 1.86 Å (O–H···O 163 to 167°)", "H2, H4, H5 and H6": "1 O at 1.00 to 1.01 Å, facing 1 O at 1.54 to 1.63 Å (O–H···O 167 to 174°)", "P1 and P2": "4 O at 1.50 to 1.59 Å", "O1": "2 H at 0.98 Å (104° apart) and 1 Eu at 2.65 Å", "O2 and O8": "1 H at 1.00 Å and 1 P at 1.57 to 1.58 Å", "O3": "1 P at 1.53 Å", "O4": "1 P at 1.51 Å and 1 Eu at 2.54 Å", "O5 and O6": "1 P at 1.50 Å and 2 Eu at 2.46 to 2.63 Å", "O7 and O9": "1 H at 1.00 to 1.01 Å, 1 P at 1.58 to 1.59 Å and 1 Eu at 2.65 to 2.69 Å"}, "lowest_mixture_of_other_formulas": [{"formula": "Eu2P3O10", "space_group": "Cm", "share_of_atoms": 0.417, "formation_energy_eV_per_atom": -2.919, "structure_is_by_analogy": true}, {"formula": "H2O", "space_group": "R-3", "share_of_atoms": 0.292, "formation_energy_eV_per_atom": -1.067, "structure_is_from": "the Materials Project"}, {"formula": "(H3PO4)2·H2O", "space_group": "P2_1/c", "share_of_atoms": 0.264, "formation_energy_eV_per_atom": -1.559, "structure_is_from": "the Materials Project"}, {"formula": "H2", "space_group": "I4/mmm", "share_of_atoms": 0.028, "formation_energy_eV_per_atom": -0.004, "structure_is_from": "the Materials Project"}], "energy_above_that_mixture_meV_per_atom": 15}, "structure": {"cell": {"a": 5.698, "b": 6.267, "c": 12.134, "alpha": 93.93, "beta": 95.4, "gamma": 113.23}, "sites": [["Eu", "2i", 0.0369, 0.2778, 0.1106], ["H", "2i", 0.0279, 0.6445, 0.3199], ["H", "2i", 0.0391, 0.2081, 0.4895], ["H", "2i", 0.1874, 0.6019, 0.6829], ["H", "2i", 0.3192, 0.4202, 0.7854], ["H", "2i", 0.3473, 0.8004, 0.5208], ["H", "2i", 0.4347, 0.0394, 0.2023], ["P", "2i", 0.274, 0.1105, 0.3793], ["P", "2i", 0.4703, 0.2204, 0.8985], ["O", "2i", 0.0924, 0.4902, 0.732], ["O", "2i", 0.1526, 0.272, 0.4315], ["O", "2i", 0.1801, 0.8774, 0.4277], ["O", "2i", 0.2228, 0.0912, 0.2541], ["O", "2i", 0.2422, 0.1642, 0.9612], ["O", "2i", 0.2623, 0.68, 0.0387], ["O", "2i", 0.4124, 0.9808, 0.826], ["O", "2i", 0.424, 0.7598, 0.5894], ["O", "2i", 0.4832, 0.4072, 0.8146]], "relaxed_in": "r²SCAN+rVV10", "before_relaxation": {"source": "a guess, made by putting other elements into another crystal's structure, and relaxing or resizing it with learned potentials", "space_group": "P-1", "cell": {"a": 5.752, "b": 6.444, "c": 12.146, "alpha": 93.23, "beta": 96.07, "gamma": 114.2}, "sites": [["Eu", "2i", 0.0387, 0.2753, 0.1096], ["H", "2i", 0.0228, 0.6416, 0.3188], ["H", "2i", 0.0343, 0.1988, 0.4834], ["H", "2i", 0.192, 0.6011, 0.6811], ["H", "2i", 0.3175, 0.4242, 0.787], ["H", "2i", 0.35, 0.7996, 0.5157], ["H", "2i", 0.4431, 0.0324, 0.2026], ["P", "2i", 0.274, 0.1055, 0.3771], ["P", "2i", 0.4686, 0.2231, 0.8998], ["O", "2i", 0.0981, 0.494, 0.7318], ["O", "2i", 0.1326, 0.2492, 0.42], ["O", "2i", 0.179, 0.8752, 0.4239], ["O", "2i", 0.2408, 0.0944, 0.2516], ["O", "2i", 0.2435, 0.161, 0.9638], ["O", "2i", 0.2634, 0.6768, 0.0371], ["O", "2i", 0.4086, 0.9924, 0.8264], ["O", "2i", 0.4283, 0.7557, 0.583], ["O", "2i", 0.4792, 0.4105, 0.8195]]}}, "notes_on_the_results": {"notes": ["The lowest orders that were compared lie within 1 meV per magnetic atom of each other, so in this method the crystal would order only below about 10 K, if at all, unless other pairs of spins couple more strongly.", "Through its 8 O, Eu shares edges with 2 Eu and 2 P, and corners with 3 P. Through its 4 O, P1 shares a corner with 1 Eu. Through its 4 O, P2 shares edges with 2 Eu, and corners with 2 Eu.", "The strongest bonds, judged by their lengths, form layers, and the shortest contact between those is H–O at 1.62 Å. Between atoms other than H it is O–O at 2.61 Å.", "The formation energy is relative to distorted bcc Eu (antiferromagnetic in r²SCAN+rVV10), H₂ molecules, black P (measured enthalpies usually start from red P or else from white P, which lies higher) and O₂ molecules.", "The relaxed crystal is itself among the listed phases, one built by analogy with a form of CaH₆P₂O₉.", "The magnetic order is undecided, since the lowest states are too close to rank with confidence.", "The band gap is direct, at Γ. Both edges of the gap belong to the majority spin. The valence bands are as high at the zone-boundary point k = (0, 0, 0.5), to within 0.01 eV. r²SCAN puts europium's filled 4f states too high, so the real gap may be much wider than r²SCAN's. Here k is in the reciprocal axes of the conventional cell."]}, "run_times": {"relaxation_and_ground_state": ["The learned potential PET-OMat, first guess at the structure, which DFT may not use (36 atoms): 16 s on 4 vCPUs (AMD EPYC).", "r²SCAN+rVV10 single point, 24 runs (spin-polarised): from 13 s (36 atoms, 24 k-points) to 70 s (72 atoms, 36 k-points, light settings) on 16 vCPUs, summing to 14 min.", "r²SCAN+rVV10 relaxation, 3 runs (36 atoms, 120 k-points, spin-polarised): from 60 s (2 steps) to 3.0 min (12 steps) on 16 vCPUs (Intel Xeon), summing to 6.3 min.", "r²SCAN+rVV10 single point with band energies, 2 runs (36 atoms, 120 k-points, spin-polarised): 48 s (bands at 14 k-points) and 1.9 min (bands at 193 k-points) on 16 vCPUs (Intel Xeon).", "Together these used 6.2 vCPU-hours."]}}